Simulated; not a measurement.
{"property": "formation energy and charge levels of a defect in a 2D semiconductor or insulator", "host": "monolayer WSSe (Janus 2H)", "formula": "WSSe", "defect": "Ti on a site of S", "symbol": "Ti_S", "series": ["Atoms on a site of S, in monolayer WSSe, with what is put in changing", "Monolayers with Ti on the site of an anion, with the host changing"], "method": "Plane-wave PAW DFT in our DFT code, on a free-standing monolayer that repeats only in its plane, with no symmetry and no vibrations. r²SCAN+rVV10 made 84 rough relaxations in a cell of 48 sites at one k-point, from different sites, remade bonds, random moves and net spins, and from the lowest neutral shapes among 120 relaxations in a learned potential. The search had no starts from the learned potential PET-MAD. In 3,051 other cases its starts gave a neutral form over 0.1 eV (4% of a typical gap) below the other first starts' in 1.0%, and such a form of another defect in 2.4%. That test covered only neutral states. r²SCAN+rVV10 relaxed the lowest few at each charge in the main cell of 108 sites at Γ, and HSE06, which has no dispersion here, relaxed the lowest few of those, and each charge's shape at the next. r²SCAN+rVV10 also tried HSE06's lowest. rev-vdW-DF2 relaxed only r²SCAN+rVV10's lowest, or failing that HSE06's. Each of these three functionals has its own lattice, which is held. Forces were brought under 0.025 eV/Å. The charges from −2 to +2 were tried. The screened hybrid is a single point on HSE06's structure. It is r²SCAN with a share of exact exchange that follows the sheet's calculated screening, from 7% at short range to 100% at long range. Spin–orbit coupling is only in the values that name it, which are single points with any moment along the normal. Each listed charge's lowest state in the main cell was tested by our DFT code's search for lower electronic states. A charged cell is corrected to a lone defect by our own form of the dielectric-slab correction (after Komsa and others, Phys. Rev. X 4, 031044), with r²SCAN+rVV10's static polarisabilities and the far atoms' potentials. VASP 6.6.1 repeated r²SCAN+rVV10's structures as single points.", "lab_check_and_known_error": "This kind missed its lab check for levels, sites and ionisation energies, and passed it for the type of doping. The levels were measured by tunnelling in Mo and W dichalcogenides on substrates, while these sheets are free, and are themselves uncertain by 0.1 to 0.35 eV. With spin–orbit shifts added, HSE06's one-electron levels missed 21 measured depths by 0.30 eV on average (14% of the gap, against a mark of 10%), mostly by being shallower, and ordered 87% of clearly different pairs rightly. Its charge transition levels missed 12 by 0.29 eV (15%), the screened hybrid's by 0.27 (14%), and both ordered only 55% rightly. HSE06 had the measured type of doping in 24 of 26 cases, and the site, shape or spin in 10 of 14, some of them measured on thicker crystals, and two hosts' ionisation energies missed by 3% on average. Before doubtful measurements were set aside those were 25 of 29, 10 of 15 and, for three hosts, 6%. No formation energy was checked against a measurement. In r²SCAN+rVV10, and mostly in Mo and W dichalcogenides, a cell about twice as large moved formation energies and levels by 0.02 eV on average (under 1% of the mean energy or gap), though a shallow carrier's can move by 0.2. In that functional VASP repeated 49 formation energies to 0.02 eV on average (0.7% of their mean size), and 99 levels to under 0.01 eV (0.3% of the gap). In 59 cases from across this kind, a search with three times the starts found an HSE06 state that was over 0.1 eV lower (4% of a typical gap) at 10 of 195 charges, by up to 0.85 eV, though at none in a Mo or W dichalcogenide.", "definitions": "A defect counts as named while its guests stay near their sites and no other atom leaves its own by most of a bond. Other defects of the same atoms, such as swaps, weren't searched in full. Charge transition levels are thermodynamic, between the lowest shapes and spins found at each charge, and include the weakly screened energy of charging a sheet in vacuum. Of the band gaps, only the screened hybrid's and G₀W₀'s have that energy too, so a level just beyond another method's edge (a negative depth) can be inside a free sheet's gap. The screened hybrid's depths can be a few tenths of an eV too large, as its gap is mostly wider than G₀W₀'s and lacks spin–orbit coupling. A substrate or a dielectric would narrow the gap, and make donors and acceptors shallower. A carrier spreads over the cell if its mean weight on the outer half of the atoms is over 60% of that on all. A charge that is only such a carrier isn't counted, and a method that doesn't hold a charge has no value for its levels. A defect that is positive at mid-gap acts as a donor, and one that is negative as an acceptor, while a neutral one may still be a deep trap. There two charges are given where a level lies within 0.1 eV, and a neutral defect's spread carrier counts as given up. The screening length is 2π times the in-plane polarisability. One-electron levels are Kohn–Sham eigenvalues above that method's valence band, aligned by the far atoms with no charge correction. They're among the ten bands on either side of the last filled one, less those that spread over the cell. Without spin or spin–orbit coupling each holds two electrons. HSE06's solid reservoirs have r²SCAN+rVV10's cells, which are scaled to its own minimum unless they hold layers, chains or molecules. In a limit that is rich in one of the host's elements, the monolayer sets the other's, and no further compound is considered. A method in which the monolayer is unstable against its elements has no such limits. Heights count from the bent sheet, and nearest atoms are in Å from the defect's middle, with z along the normal. Moments are Hirshfeld's. A small v is a vacancy.", "notes": ["In HSE06 the level to the charge +2 lies well inside the valence band, and isn't listed.", "In HSE06 the level to the charge -2 lies well inside the conduction band, and isn't listed.", "In HSE06 the charge -1 is stable over less than 0.15 eV, which is within the method's error."], "host_values": {"vacuum": "Energies count from the mean of the two faces' vacuum levels. In HSE06 that of the S face, at positive z, lies 0.74 eV above the Se face's.", "lattice_constants_Å": {"HSE06": [3.222], "r²SCAN+rVV10": [3.234], "rev-vdW-DF2": [3.238]}, "bonds_in_HSE06_Å": {"W–S": [2.41], "W–Se": [2.52]}, "band_gap_eV": {"HSE06": 2.24, "screened hybrid": 2.76, "r²SCAN+rVV10": 1.85, "rev-vdW-DF2": 1.74, "r²SCAN+rVV10 with spin–orbit coupling": 1.58, "G₀W₀ from r²SCAN, on HSE06's structure": 2.54}, "valence_band_from_the_vacuum_eV": {"HSE06": -5.82, "screened hybrid": -6.12, "r²SCAN+rVV10": -5.67, "rev-vdW-DF2": -5.64, "r²SCAN+rVV10 with spin–orbit coupling": -5.43}, "static_screening_length_in_r²SCAN+rVV10_Å": 41.2, "formation_energy_eV_per_formula_unit": {"HSE06": -2.31, "r²SCAN+rVV10": -2.05, "rev-vdW-DF2": -1.95}}, "formation_energy_when_neutral_eV": {"from hcp Ti and α-S": {"HSE06": 3.09, "r²SCAN+rVV10": 3.31, "rev-vdW-DF2": 3.27, "r²SCAN+rVV10 in VASP": 3.31}}, "charge_with_the_Fermi_level_at_mid_gap": {"HSE06": "0", "screened hybrid": "0", "r²SCAN+rVV10": "0", "rev-vdW-DF2": "0"}, "charges_stable_within_the_gap": {"HSE06": [1, 0, -1], "screened hybrid": [1, 0, -1]}, "charge_transition_levels": [{"transition": "(+1/0)", "from_the_vacuum_eV": {"HSE06": -5.33, "screened hybrid": -5.37, "r²SCAN+rVV10": -5.39, "rev-vdW-DF2": -5.5, "r²SCAN+rVV10 with spin–orbit coupling": -5.36, "r²SCAN+rVV10 in VASP": -5.4}, "above_the_valence_band_eV": {"HSE06": 0.48, "screened hybrid": 0.74, "r²SCAN+rVV10": 0.28, "rev-vdW-DF2": 0.14, "r²SCAN+rVV10 with spin–orbit coupling": 0.06}, "below_the_conduction_band_eV": {"HSE06": 1.75, "screened hybrid": 2.02, "r²SCAN+rVV10": 1.57, "rev-vdW-DF2": 1.61, "r²SCAN+rVV10 with spin–orbit coupling": 1.52}}, {"transition": "(0/-1)", "from_the_vacuum_eV": {"HSE06": -3.69, "screened hybrid": -3.68, "r²SCAN+rVV10": -3.68, "rev-vdW-DF2": -3.72, "r²SCAN+rVV10 with spin–orbit coupling": -3.68, "r²SCAN+rVV10 in VASP": -3.67}, "above_the_valence_band_eV": {"HSE06": 2.13, "screened hybrid": 2.44, "r²SCAN+rVV10": 1.99, "rev-vdW-DF2": 1.92, "r²SCAN+rVV10 with spin–orbit coupling": 1.75}, "below_the_conduction_band_eV": {"HSE06": 0.11, "screened hybrid": 0.33, "r²SCAN+rVV10": -0.14, "rev-vdW-DF2": -0.18, "r²SCAN+rVV10 with spin–orbit coupling": -0.17}}], "agreement_of_the_methods": "HSE06, r²SCAN+rVV10 and rev-vdW-DF2 agree on the sign of the formation energy from the elements, and span 0.22 eV, or 7% of the largest. HSE06, screened hybrid, r²SCAN+rVV10 and rev-vdW-DF2 agree on its charge at mid-gap. From the vacuum, the 4 functionals' (+1/0) levels span 0.17 eV, or 8% of HSE06's gap. From the vacuum, the 4 functionals' (0/-1) levels span 0.04 eV, or 2% of HSE06's gap.", "states": [{"charge": 1, "method": "HSE06", "net_spin_μB": 1, "structure": "One Ti lies 0.39 Å outwards and 0.73 Å sideways from a site of S, with 2 S at 2.55 Å and 4 W at 2.60 (×2), 3.14 and 3.52 Å.", "largest_moments_μB": ["Ti 0.93", "W 0.22", "W -0.16", "W -0.15"], "Bader_charges_e": ["Ti +1.22"], "one_electron_levels_in_the_gap_eV": {"HSE06": ["1.86: up, empty, 40% on W, 32% on Ti, 15% on Se, 14% on S", "1.98: up, empty, 52% on W, 22% on Ti, 13% on S, 13% on Se", "2.10: up, empty, 54% on W, 28% on Ti, 9% on S, 8% on Se", "1.28: down, empty, 52% on W, 21% on Ti, 16% on Se, 11% on S", "2.10: down, empty, 46% on W, 22% on Ti, 18% on Se, 14% on S"], "r²SCAN+rVV10 with spin–orbit coupling": ["0.60: empty", "1.11: empty", "1.20: empty", "1.30: empty", "1.42: empty", "1.47: empty"]}, "charge_correction_eV": 0.86, "nearest_atoms": ["Ti 0.00 0.00 1.93", "W -2.15 1.24 0.00", "W -0.67 -1.50 -0.09", "W 0.96 1.32 -0.09", "S 2.49 0.37 1.58", "S 0.93 -2.35 1.58", "S -2.17 3.08 1.55", "S -3.76 0.34 1.55", "S 0.94 3.10 1.53", "S -2.22 -2.37 1.53", "Se -0.63 0.36 -1.77", "W 2.56 -1.49 0.03"]}, {"charge": 0, "method": "HSE06", "net_spin_μB": 0, "structure": "One Ti lies 0.28 Å outwards from a site of S, with 3 W at 2.62 Å and 6 S at 3.12 (×3) and 3.14 (×3) Å.", "Bader_charges_e": ["Ti +1.16"], "one_electron_levels_in_the_gap_eV": {"HSE06": ["0.15 (×2): filled, 58% on W, 16% on Ti, 16% on Se, 10% on S"], "r²SCAN+rVV10 with spin–orbit coupling": ["0.13 (×2): filled", "1.50 (×4): empty"]}, "nearest_atoms": ["Ti 0.00 0.00 1.79", "W -1.59 0.92 -0.09", "W -0.01 -1.82 -0.10", "W 1.57 0.92 -0.10", "S 3.10 -0.01 1.52", "S 1.56 -2.69 1.52", "S 1.53 2.71 1.52", "S -1.58 -2.69 1.52", "S -1.56 2.71 1.52", "S -3.13 -0.01 1.52", "Se -0.01 0.01 -1.82"]}, {"charge": -1, "method": "HSE06", "net_spin_μB": 1, "structure": "One Ti lies 0.38 Å outwards and 0.15 Å sideways from a site of S, with 3 W at 2.67 (×2) and 2.77 Å and 4 S at 3.00 (×2) and 3.16 (×2) Å.", "largest_moments_μB": ["Ti 1.25", "W -0.14", "W -0.14", "W -0.13", "W 0.08"], "Bader_charges_e": ["Ti +1.12"], "one_electron_levels_in_the_gap_eV": {"HSE06": ["0.52: up, filled, 44% on W, 34% on Ti, 14% on Se, 8% on S", "0.61: up, filled, 40% on W, 39% on Ti, 13% on Se, 9% on S", "0.93: up, filled, 67% on Ti, 19% on W, 7% on S, 7% on Se", "0.79: down, filled, 54% on W, 21% on Ti, 15% on Se, 10% on S", "0.89: down, filled, 54% on W, 20% on Ti, 15% on Se, 10% on S"], "r²SCAN+rVV10 with spin–orbit coupling": ["0.32: filled", "0.42: filled", "0.53: filled", "0.62: filled", "1.30: filled"]}, "charge_correction_eV": 0.68, "nearest_atoms": ["Ti 0.00 0.00 1.90", "W 0.00 -1.97 -0.05", "W 1.60 0.78 -0.10", "W -1.59 0.78 -0.10", "S -1.54 2.55 1.52", "S 1.54 2.55 1.52", "S 1.58 -2.85 1.54", "S -1.57 -2.85 1.54", "S -3.13 -0.15 1.51", "S 3.13 -0.15 1.51", "Se 0.00 -0.15 -1.79"]}], "lowest_neutral_shapes_of_the_search": [{"method": "r²SCAN+rVV10, roughly, in the small cell", "above_the_lowest_eV": 0.0, "net_spin_μB": 0, "structure": "One Ti lies 0.28 Å outwards and 0.06 Å sideways from a site of S, with 3 W at 2.60 (×2) and 2.64 Å and 4 S at 3.08, 3.11, 3.13 and 3.17 Å."}, {"method": "r²SCAN+rVV10, roughly, in the small cell", "above_the_lowest_eV": 0.01, "net_spin_μB": 0, "structure": "One Ti lies 0.28 Å outwards and 0.44 Å sideways from a site of S, with 4 W at 2.56 (×2), 2.84 and 3.74 Å and 2 S at 2.75 Å."}], "run_times": ["r²SCAN+rVV10 single point in our DFT code (48 atoms): 16 s on 4 vCPUs (AMD EPYC).", "r²SCAN+rVV10 rough relaxations of the search, up to eight in turn, in our DFT code, 21 runs (48 atoms): 129 to 9,670 s each on 4 vCPUs (AMD EPYC 9755).", "relaxations with a learned potential, and not DFT (48 atoms): 5 s on one shared H100.", "r²SCAN+rVV10 single point in our DFT code, 7 runs (108 atoms): 33 to 219 s each on 16 vCPUs (AMD EPYC, AMD EPYC 9755).", "r²SCAN+rVV10 relaxation in our DFT code, 11 runs (108 atoms): 129 to 624 s each on 16 vCPUs (AMD EPYC 9755, Intel Xeon Platinum 8488C).", "HSE06 single point in our DFT code (108 atoms): 14 s on one H200.", "HSE06 relaxation in our DFT code, 11 runs (108 atoms): 12 to 44 s each on one H100.", "HSE06 search for a lower electronic state in our DFT code, 5 runs (108 atoms): 46 to 145 s each on one H100.", "r²SCAN+rVV10 search for a lower electronic state in our DFT code, 5 runs (108 atoms): 449 to 2,193 s each on 16 vCPUs (AMD EPYC 9755).", "screened hybrid single point in our DFT code (108 atoms): 34 s on one H200.", "screened hybrid single point with a search for a lower electronic state in our DFT code, 5 runs (108 atoms): 40 to 131 s each on one H100.", "rev-vdW-DF2 single point in our DFT code (108 atoms): 26 s on 16 vCPUs (AMD EPYC).", "rev-vdW-DF2 relaxation with a search for a lower electronic state in our DFT code, 5 runs (108 atoms): 104 to 550 s each on 16 vCPUs (AMD EPYC 9755).", "r²SCAN+rVV10 spin–orbit single point in our DFT code (108 atoms): 15 s on one H200.", "r²SCAN+rVV10 spin–orbit single point with a search for a lower electronic state in our DFT code, 5 runs (108 atoms): 19 to 46 s each on one H100."]}